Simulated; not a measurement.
{"formula": "La2MnCrO6", "space_group": "P2_1/c", "property": "refractive index and optical absorption", "method": {"name": "r²SCAN+U by independent particles, moved to HSE06's gap, without excitons, local fields, phonons or spin–orbit coupling", "program": "dft", "known_error": "We have no test on magnets, and in our tests on 54 other crystals with direct gaps over 1.2 eV, it missed the refractive index measured below the gap by 3% on average."}, "notes": ["The onsets share the error of HSE06's gap. In our tests on 44 magnetic insulators of 3d metals, HSE06 missed the measured gap, mostly an edge of absorption, by 0.7 eV on average, and was usually too wide.", "Coordinates of k are in the reciprocal axes of the conventional cell.", "The remaining notes are on the crystal's structure and ground state.", "In our tests on oxides, the gap in r²SCAN with a U missed measured ones by 0.5 eV on average, and was about as often too wide as too narrow.", "r²SCAN+U can choose the wrong magnetic order, or give one to a crystal that really has none."], "caution": "Some of these results are doubtful; see the notes after them.", "structure": {"cell": {"a": 5.607, "b": 5.631, "c": 9.403, "beta": 125.93}, "sites": [["La", "4e", 0.258, 0.0329, 0.7506], ["Mn", "2a", 0, 0, 0], ["Cr", "2d", 0.5, 0, 0.5], ["O", "4e", 0.172, 0.014, 0.2436], ["O", "4e", 0.2611, 0.7111, 0.0392], ["O", "4e", 0.3271, 0.2201, 0.0384]], "relaxed_in": "r²SCAN+U (U = 1.7 eV on Mn and 1 eV on Cr)", "starting_structure": "a calculated one from the Materials Project"}, "values": {"refractive_index_at_long_wavelengths": 2.23, "electronic_permittivity": 4.98, "refractive_index_at_589_nm": 2.34, "refractive_index_at_589_nm_by_polarisation": {"at 62° from c": 2.29, "along b": 2.35, "at 26° from a": 2.37}, "birefringence_at_long_wavelengths": 0.057, "birefringence_at_589_nm": 0.086, "abbe_number": null, "onset_of_direct_absorption_at_1_per_μm_eV": 2.57, "onset_above_band_gap_eV": 0.52, "onset_of_direct_absorption_at_10_per_μm_eV": 3.35, "direct_absorption_at_589_nm_per_μm": 0, "efficiency_of_an_ideal_solar_cell_0.5_μm_thick_by_direct_absorption_percent": 8.6}, "ground_state": {"method": "r²SCAN+U", "program": "dft", "energy_above_hull_meV_per_atom": 26, "magnetic_order": "antiferromagnetic"}, "notes_on_the_results": {"notes": ["Every transition is moved up by 1.45 eV, which makes the least direct gap 2.52 eV, as in HSE06. The band gap in HSE06 is 2.05 eV, and without phonons nothing is absorbed between the two.", "The transition across r²SCAN+U's least direct gap, at the zone-boundary point k = (0.5, 0, −0.5), is forbidden or nearly so: its Kane energy 2|p|²/m is under 0.01 eV. The first transition at that point whose mean Kane energy is 1 eV or more lies 2.27 eV higher.", "Some polarisation reaches 1 per μm at 2.55 eV, and at 3.12 eV all of them do, a spread of 0.57 eV. The first polarisation lies at 5° from a and the last nearly perpendicular to the ab plane, 81° apart.", "Up to 10 eV, the mean ε₂, smoothed by 0.1 eV, has peaks of 0.89 at 2.8 eV, 1.3 at 3.4 eV, 3.0 at 5.1 eV and 6.7 at 7.4 eV.", "The mean index rises by 0.1920 from 656 to 486 nm, for an Abbe number of 7.0, which doesn't count, since the crystal absorbs at or near those wavelengths.", "Sunlight (AM1.5G) offers 13.5 mA/cm² above the band gap of 2.05 eV, of which a film 500 nm thick on a mirror, with no reflection at its front, absorbs 5.4 by direct transitions. With only the radiative loss of a perfect absorber with that gap, a film's efficiency would be 8.6%. With so indirect a gap a real film also absorbs with a phonon's help, as silicon does, and could be far more efficient. That is as uncertain as the absorption near the edge.", "The shift exceeds the gap that it corrects, so the strength of the absorption near the edge is uncertain. Where that absorption is strong, the index is uncertain too, even at long wavelengths. In a magnet one shift for all transitions is crude, and those within an ion's own shell, which colour many such crystals, are missing. r²SCAN+U misplaces the f levels of La, so the transitions from or to them are unreliable.", "The remaining notes are on the crystal's structure and ground state.", "Another structure of this formula, one from the Materials Project in space group P-1, lies 6 meV per atom below the crystal."]}, "run_times": {"this_property": ["HSE06 single point with band energies (20 atoms, 36 k-points, bands at 7 k-points, spin-polarised): 80 s on 16 vCPUs (Intel Xeon).", "r²SCAN+U single point with independent-particle optics (20 atoms, 160 k-points, 210 bands, k·p interpolation between the k-points, spin-polarised): 3.0 min on 16 vCPUs (AMD EPYC).", "r²SCAN+U single point with independent-particle optics (20 atoms, 160 k-points, 1 k-point for the optics, 94 empty bands, spin-polarised): 95 s on 16 vCPUs (AMD EPYC).", "Together these used 94 vCPU-minutes."]}}